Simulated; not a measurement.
{"formula": "MgF2", "space_group": "P4_2/mnm", "property": "a dopant's or impurity's charge states, levels and formation energy", "of": {"defect": "Fe on Mg's site"}, "series": ["Guests on Mg's site in MgF2 (P4_2/mnm)", "Fe on Mg's site in different crystals"], "results": {"r²SCAN": {"method": {"name": "r²SCAN supercell at one k-point, searched from several starting structures in PBEsol, corrected for its size, and set against HSE06's band edges", "program": "VASP 6.6.1 for the supercells and the alignment of the band edges, and our DFT code for the host's permittivities, gap in HSE06 and competing phases, with our own scripts for the search, the relaxations and the size correction", "known_error": "As it's run here, against 45 measured levels of 3d metals on a site (19 in Si or Ge), this method was 0.21 eV off on average, or 17% of the gap (101% at worst), and mostly too high, where guessing mid-gap is 24% off. Any that it didn't find in the gap (8) count as at its edge. That missed our pass mark, since it often mistook the change from one guest to another. As it's run here, 30 levels of 3d metals were 0.19 eV from measured ones on average, or 22% of their mean depth, and mostly too high. Any that it didn't find in the gap (1) count as at its edge. The tests of the method as it's run here weren't blind: the calculation, and our rules for which values count, were refined after results on those cases had been seen, though nothing was fitted to them. With earlier builds and no larger supercell, a blind test passed our mark on 28 levels of Ti to Cu, nearly all in tetrahedral semiconductors, whose depths were 0.18 eV from measured ones on average (21% of the mean depth), though both in gaps of over 3.5 eV were 0.8 eV too high. Formation energies were checked only for 8 interstitial 3d metals in Si, and were 0.43 eV (16%) from measured ones on average, and mostly too low.", "formation_energies": "They are VASP's, all lowered by 0.12 eV, which is our DFT code's difference from it on single points at a charge of 0, each with its own elements. That is because VASP's PAW files here are lighter. At a charge of +2 the shifted energy still lies about 0.37 eV above our DFT code's."}, "values": {"host_band_gap_in_HSE06_eV": 9.47, "stable_charges": [2, 1, 0, -1], "further_charges_may_be_stable": true, "transition_levels": [{"charges": "+2/+1", "above_valence_band_eV": 0.0, "below_conduction_band_eV": 9.46}, {"charges": "+1/0", "above_valence_band_eV": 4.43, "below_conduction_band_eV": 5.04}, {"charges": "0/-1", "above_valence_band_eV": 8.9, "below_conduction_band_eV": 0.57}], "formation_energy_with_fermi_level_at_valence_band_top_eV": {"+2": -4.33, "+1": -4.33, "0": 0.1, "-1": 9.0}, "formation_energy_with_fermi_level_in_mid_gap_eV": 0.1, "growth_for_these_energies": {"favours_the_defect": "most", "chemical_potentials_from_elements_at_0_K_eV": {"Fe": 0.0, "Mg": -4.35}, "in_equilibrium_with": ["solid FeF₂ from the Materials Project"]}, "unpaired_electrons": {"+2": null, "+1": 5, "0": 4, "-1": 3}, "capture_of_a_carrier": {"charge_before": 1, "captures": "electron", "zero_phonon_line_eV": 5.03, "relaxation_energy_eV": 1.65, "mean_phonon_energy_meV": 66, "huang_rhys_factor": 25.1, "classical_barrier_to_nonradiative_capture_eV": 1.73, "emission_peak_if_radiative_eV": 3.38, "emission_width_at_300_K_eV": 0.84}}, "bader_charges": {"method": "Bader's partition of r²SCAN's density in our DFT code, on VASP's structures and spins, in units of e. They are usually much smaller than formal charges.", "by_the_cell's_charge": {"+2": {"guest": 2.22, "atom_that_it_replaces": 1.8, "nearest_neighbours": [{"element": "F", "count": 6, "mean_charge": -0.69, "in_the_perfect_crystal": -0.9}]}, "+1": {"guest": 2.12, "atom_that_it_replaces": 1.8, "nearest_neighbours": [{"element": "F", "count": 6, "mean_charge": -0.81, "in_the_perfect_crystal": -0.9}]}, "0": {"guest": 1.58, "atom_that_it_replaces": 1.8, "nearest_neighbours": [{"element": "F", "count": 6, "mean_charge": -0.86, "in_the_perfect_crystal": -0.9}]}, "−1": {"guest": 0.93, "atom_that_it_replaces": 1.8, "nearest_neighbours": [{"element": "F", "count": 6, "mean_charge": -0.89, "in_the_perfect_crystal": -0.9}]}}}, "second_code": {"method": "Our DFT code repeated the stable states in r²SCAN as single points on VASP's structures and spins, with its own PAW files and its own energies of the elements. It then searched each for a lower electronic state, with the spin free and the atoms held. The structures, the band edges, any change in a larger supercell and any hydrogen-like estimate are taken from the first calculation, so those aren't checked.", "levels_above_valence_band": {"(+2/+1)": {"VASP_eV": 0.0, "dft_eV": 0.22, "difference_as_percent_of_the_gap": 2.3}, "(+1/0)": {"VASP_eV": 4.43, "dft_eV": 4.58, "difference_as_percent_of_the_gap": 1.6}, "(0/−1)": {"VASP_eV": 8.9, "dft_eV": 8.95, "difference_as_percent_of_the_gap": 0.5}}, "formation_energy_from_the_elements_in_mid_gap": {"VASP_eV": 4.57, "dft_eV": 4.45, "difference_as_percent": -2.5}, "search_by_charge": {"+2": "It found no state more than 0.05 eV lower.", "+1": "It found no state more than 0.05 eV lower.", "0": "It found no state more than 0.05 eV lower.", "−1": "It found no state more than 0.05 eV lower."}}}, "HSE06": {"method": {"name": "HSE06 supercell at one k-point, with the atoms relaxed from where r²SCAN left them after a search in PBEsol, and also from where the other hybrid did, and corrected for its size", "program": "Our DFT code, after the semilocal runs in VASP 6.6.1, with our own scripts for the search, the relaxations and the size correction", "known_error": "As it's run here, against 45 measured levels of 3d metals on a site (19 in Si or Ge), this method was 0.18 eV off on average, or 16% of the gap (101% at worst), where guessing mid-gap is 24% off. Any that it didn't find in the gap (7) count as at its edge. That missed our pass mark, since it often mistook the change from one guest to another. As it's run here, 30 levels of 3d metals were 0.18 eV from measured ones on average, or 21% of their mean depth. Any that it didn't find in the gap (5) count as at its edge. The tests of the method as it's run here weren't blind: the calculation, and our rules for which values count, were refined after results on those cases had been seen, though nothing was fitted to them."}, "values": {"host_band_gap_eV": 9.47, "stable_charges": [1, 0, -1], "transition_levels": [{"charges": "+1/0", "above_valence_band_eV": 4.28, "below_conduction_band_eV": 5.18}, {"charges": "0/-1", "above_valence_band_eV": 9.14, "below_conduction_band_eV": 0.33}], "capture_of_a_carrier": {"charge_before": 1, "captures": "electron", "zero_phonon_line_eV": 5.18, "relaxation_energy_eV": 1.78, "mean_phonon_energy_meV": 67, "huang_rhys_factor": 26.6, "classical_barrier_to_nonradiative_capture_eV": 1.63, "emission_peak_if_radiative_eV": 3.41, "emission_width_at_300_K_eV": 0.88}, "further_charges_may_be_stable": true}}, "DD-RSH-CAM": {"method": {"name": "DD-RSH-CAM supercell at one k-point, with the atoms relaxed from where r²SCAN left them after a search in PBEsol, and corrected for its size", "program": "Our DFT code, after the semilocal runs in VASP 6.6.1, with our own scripts for the search, the relaxations and the size correction", "known_error": "As it's run here, against 42 measured levels of 3d metals on a site (19 in Si or Ge), this method was 0.23 eV off on average, or 19% of the gap (89% at worst), where guessing mid-gap is 24% off. Any that it didn't find in the gap (7) count as at its edge. That missed our pass mark, since it often mistook the change from one guest to another. It gave no value for 3 more. As it's run here, 27 levels of 3d metals were 0.44 eV from measured ones on average, or 51% of their mean depth. We count that as a miss. Any that it didn't find in the gap (7) count as at its edge. It gave no value for 3 more, which may be the harder ones. The tests of the method as it's run here weren't blind: the calculation, and our rules for which values count, were refined after results on those cases had been seen, though nothing was fitted to them."}, "values": {"host_band_gap_eV": 14.21, "stable_charges": null, "transition_levels": [{"charges": "+1/0", "above_valence_band_eV": 7.99, "below_conduction_band_eV": 6.22}, {"charges": "0/-1", "above_valence_band_eV": 13.44, "below_conduction_band_eV": 0.78}], "capture_of_a_carrier": {"charge_before": 0, "captures": "hole", "zero_phonon_line_eV": 7.99, "relaxation_energy_eV": 2.04, "mean_phonon_energy_meV": 61, "huang_rhys_factor": 33.1, "classical_barrier_to_nonradiative_capture_eV": 4.35, "emission_peak_if_radiative_eV": 5.95, "emission_width_at_300_K_eV": 0.91}}}}, "agreement": "The functionals r²SCAN and HSE06 agree that this defect can turn positive (a donor level) or negative (an acceptor level), but not on its charges: in r²SCAN it is stable at a charge of +2, +1, 0 and −1; in HSE06 at +1, 0 and −1. A level counts here however deep it is, and needn't dope the crystal. Further charges may be stable in each. The defect has no settled list of charges in DD-RSH-CAM. Of the levels that can be compared, (+1/0) differs most: r²SCAN, HSE06 and DD-RSH-CAM put it 47%, 45% and 56% of the way up their gaps, and differ by 11% of the gap. These results aren't independent: the hybrids start from r²SCAN's structures and spins, or from each other's, and try no other charge, and r²SCAN takes HSE06's band edges. At a charge of +3 their spins differ, with a net moment of 3 μB in r²SCAN and 5 μB in DD-RSH-CAM.", "formation_energy_from_the_elements_in_mid_gap": {"about": "The guest comes from its element at 0 K, and any atom that it replaces returns to its own, so no compound limits their chemical potentials. The Fermi level is in the middle of HSE06's gap, and each method has its own lowest charge there. The elements have r²SCAN's structures and magnetic orders in each method, but for weak moments and moves worth under 0.05 eV, and any change that r²SCAN found in a larger supercell is added in each. Unless it's noted otherwise, the r²SCAN and rev-vdW-DF2 values are VASP's, shifted by our DFT code's difference from it on single points in r²SCAN. The HSE06 value comes from the same code and supercells as its levels, with no dispersion forces. The rev-vdW-DF2 value comes from single points in VASP on r²SCAN's structures and spins, at each charge within 0.5 eV of the lowest in r²SCAN. HSE06's and rev-vdW-DF2's formation energies haven't been checked against measurements. HSE06's value rests on elemental Fe, and a hybrid is poorly suited to a magnetic metal.", "r²SCAN": {"program": "VASP, shifted towards our DFT code", "charge": 0, "energy_eV": 4.45}, "HSE06": {"program": "our DFT code", "charge": 0, "energy_eV": 3.31, "by_charge_with_fermi_level_at_valence_band_top_eV": {"+1": -0.97, "0": 3.31, "−1": 12.45}}, "rev-vdW-DF2": {"program": "VASP, shifted towards our DFT code", "charge": 0, "energy_eV": 5.17}, "agreement": {"on_the_sign": "they agree", "spread_eV": 1.86, "spread_as_percent_of_the_mean_size": 43}}, "explaining_quantities": {"about": "These are for the first supercell, and the charges that came out stable, except those whose energy is only an estimate. Each functional relaxes from the last one's structure, and stops once it's predicted to gain under 8 meV more (16 in r²SCAN, after its first step), so distances may be a few hundredths of an Å off its own minimum, or still the last one's. One k-point can split bonds that should be equal, by as much as 6% for a soft centre in a narrow gap, and so a splitting of that size doesn't show a real distortion. A guest's move off its site may be false too. Orbitals are Kohn–Sham ones at the supercell's one k-point, which misses the band edges, and count from that functional's own valence-band top with no correction for the cell's charge, so they aren't transition levels. The nearest atoms needn't all be bonded.", "host_band_edges_on_r²SCAN's_structure_with_the_mean_potentials_aligned": {"r²SCAN": {"valence_band_top_eV": 0.0, "conduction_band_bottom_eV": 8.05}, "HSE06": {"valence_band_top_eV": -1.13, "conduction_band_bottom_eV": 8.34}}, "host_static_permittivity_in_r²SCAN_principal_values": [4.6, 5.4, 5.4], "r²SCAN": {"moments_and_shares": "within VASP's atomic spheres", "nearest_atoms_of_the_replaced_atom_Å": {"F": [1.98, 1.98, 1.99, 1.99, 1.99, 1.99]}, "by_charge": {"+2": {"is_settled": false, "no_atom_moved_in_this_functional": true, "nearest_atoms_Å": {"F": [1.78, 1.79, 1.89, 1.89, 1.91, 1.91]}, "guest_off_its_site_Å": 0.0, "largest_move_of_a_host_atom_Å": 0.19, "the_cell's_moment_μB": 4, "moment_on_the_guest_μB": 3.52, "highest_filled_orbital": {"eV": -0.21, "percent_on_the_guest": 0}, "lowest_empty_orbital": {"eV": -0.08, "percent_on_the_guest": 48}}, "+1": {"no_atom_moved_in_this_functional": true, "nearest_atoms_Å": {"F": [1.94, 1.94, 1.95, 1.95, 1.95, 1.95]}, "guest_off_its_site_Å": 0.0, "largest_move_of_a_host_atom_Å": 0.06, "the_cell's_moment_μB": 5, "moment_on_the_guest_μB": 4.3, "highest_filled_orbital": {"eV": -0.16, "percent_on_the_guest": 23}, "lowest_empty_orbital": {"eV": 2.69, "percent_on_the_guest": 94}}, "0": {"no_atom_moved_in_this_functional": true, "nearest_atoms_Å": {"F": [2.0, 2.0, 2.08, 2.08, 2.08, 2.08]}, "guest_off_its_site_Å": 0.0, "largest_move_of_a_host_atom_Å": 0.09, "the_cell's_moment_μB": 4, "moment_on_the_guest_μB": 3.71, "highest_filled_orbital": {"eV": 5.06, "percent_on_the_guest": 96}, "lowest_empty_orbital": {"eV": 6.33, "percent_on_the_guest": 96}}, "-1": {"nearest_atoms_Å": {"F": [2.11, 2.11, 2.23, 2.23, 2.23, 2.23]}, "guest_off_its_site_Å": 0.0, "largest_move_of_a_host_atom_Å": 0.25, "the_cell's_moment_μB": 3, "moment_on_the_guest_μB": 2.95, "highest_filled_orbital": {"eV": 8.42, "percent_on_the_guest": 96}, "lowest_empty_orbital": {"eV": 8.7, "percent_on_the_guest": 9}}}}, "HSE06": {"moments_and_shares": "Hirshfeld's and Voronoi's, in our DFT code", "nearest_atoms_of_the_replaced_atom_Å": {"F": [1.98, 1.98, 1.99, 1.99, 1.99, 1.99]}, "by_charge": {"+1": {"nearest_atoms_Å": {"F": [1.93, 1.93, 1.94, 1.94, 1.94, 1.94]}, "guest_off_its_site_Å": 0.0, "largest_move_of_a_host_atom_Å": 0.06, "the_cell's_moment_μB": 5, "moment_on_the_guest_μB": 4.36, "highest_filled_orbital": {"eV": -0.18, "percent_on_the_guest": 1}, "lowest_empty_orbital": {"eV": 5.13, "percent_on_the_guest": 88}}, "0": {"nearest_atoms_Å": {"F": [2.01, 2.01, 2.09, 2.09, 2.09, 2.09]}, "guest_off_its_site_Å": 0.0, "largest_move_of_a_host_atom_Å": 0.1, "the_cell's_moment_μB": 4, "moment_on_the_guest_μB": 3.7, "highest_filled_orbital": {"eV": 4.44, "percent_on_the_guest": 91}, "lowest_empty_orbital": {"eV": 8.97, "percent_on_the_guest": 88}}, "-1": {"nearest_atoms_Å": {"F": [2.11, 2.11, 2.23, 2.23, 2.23, 2.23]}, "guest_off_its_site_Å": 0.0, "largest_move_of_a_host_atom_Å": 0.25, "the_cell's_moment_μB": 3, "moment_on_the_guest_μB": 2.85, "highest_filled_orbital": {"eV": 8.59, "percent_on_the_guest": 90}, "lowest_empty_orbital": {"eV": 10.15, "percent_on_the_guest": 3}}}}, "DD-RSH-CAM": {"moments_and_shares": "Hirshfeld's and Voronoi's, in our DFT code", "nearest_atoms_of_the_replaced_atom_Å": {"F": [1.99, 1.99, 1.99, 1.99, 1.99, 1.99]}, "by_charge": {"+3": {"is_settled": false, "nearest_atoms_Å": {"F": [1.72, 1.73, 1.83, 1.83, 1.85, 1.86]}, "guest_off_its_site_Å": 0.01, "largest_move_of_a_host_atom_Å": 0.33, "the_cell's_moment_μB": 5, "moment_on_the_guest_μB": 3.84, "highest_filled_orbital": {"eV": 0.05, "percent_on_the_guest": 0}, "lowest_empty_orbital": {"eV": 6.17, "percent_on_the_guest": 47}}, "+1": {"is_settled": false, "nearest_atoms_Å": {"F": [1.93, 1.93, 1.93, 1.93, 1.93, 1.93]}, "guest_off_its_site_Å": 0.0, "largest_move_of_a_host_atom_Å": 0.07, "the_cell's_moment_μB": 5, "moment_on_the_guest_μB": 4.56, "highest_filled_orbital": {"eV": -0.18, "percent_on_the_guest": 0}, "lowest_empty_orbital": {"eV": 12.17, "percent_on_the_guest": 86}}, "0": {"is_settled": false, "nearest_atoms_Å": {"F": [2.03, 2.03, 2.09, 2.09, 2.09, 2.09]}, "guest_off_its_site_Å": 0.0, "largest_move_of_a_host_atom_Å": 0.1, "the_cell's_moment_μB": 4, "moment_on_the_guest_μB": 3.78, "highest_filled_orbital": {"eV": 4.38, "percent_on_the_guest": 92}, "lowest_empty_orbital": {"eV": 14.75, "percent_on_the_guest": 3}}, "-1": {"is_settled": false, "nearest_atoms_Å": {"F": [2.15, 2.15, 2.24, 2.24, 2.25, 2.25]}, "guest_off_its_site_Å": 0.0, "largest_move_of_a_host_atom_Å": 0.27, "the_cell's_moment_μB": 3, "moment_on_the_guest_μB": 2.89, "highest_filled_orbital": {"eV": 9.36, "percent_on_the_guest": 91}, "lowest_empty_orbital": {"eV": 14.91, "percent_on_the_guest": 3}}}}}, "structure": {"host": {"relaxed_in": "r²SCAN", "relaxed_by": "our DFT code", "cell": {"a": 4.619, "c": 3.045}, "sites": [["Mg", "2a", 0, 0, 0], ["F", "4f", 0.303, 0.303, 0]], "starting_structure": "a measured one from the Crystallography Open Database"}, "defect_in_r²SCAN": {"supercell_vectors_Å": [[9.239, 0.0, -3.045], [0.0, 4.619, -9.134], [4.619, 9.239, 0.0]], "the_16_nearest_atoms_from_the_guest_by_charge_Å": {"+2, not settled": [["F", 1.26, 1.26, 0.0], ["F", -1.26, -1.27, 0.0], ["F", -0.88, 0.88, -1.42], ["F", 0.88, -0.88, 1.42], ["F", 0.89, -0.88, -1.44], ["F", -0.89, 0.88, 1.44], ["Mg", 0.0, 0.0, -3.13], ["Mg", -0.01, 0.0, 3.13], ["F", 1.39, -3.2, -0.01], ["F", -1.39, 3.2, 0.01], ["F", 3.21, -1.4, -0.01], ["F", -3.22, 1.39, 0.01], ["F", 1.39, 1.38, 3.0], ["F", -1.39, -1.39, -3.0], ["F", 1.39, 1.39, -3.02], ["F", -1.4, -1.39, 3.02]], "+1": [["F", 1.37, 1.37, 0.0], ["F", -1.37, -1.37, 0.0], ["F", 0.9, -0.9, -1.48], ["F", 0.9, -0.9, 1.48], ["F", -0.9, 0.9, 1.48], ["F", -0.9, 0.9, -1.48], ["Mg", 0.0, 0.0, -3.1], ["Mg", 0.0, 0.0, 3.1], ["F", 1.39, -3.2, 0.0], ["F", -1.39, 3.2, 0.0], ["F", 3.21, -1.39, -0.01], ["F", -3.21, 1.39, 0.01], ["F", -1.39, -1.39, -3.02], ["F", 1.39, 1.39, 3.02], ["F", 1.4, 1.39, -3.03], ["F", -1.4, -1.39, 3.03]], "0": [["F", 1.41, 1.41, 0.0], ["F", -1.41, -1.41, 0.0], ["F", -0.93, 0.93, -1.61], ["F", 0.93, -0.93, -1.61], ["F", 0.93, -0.93, 1.61], ["F", -0.93, 0.93, 1.61], ["Mg", 0.0, 0.0, -3.07], ["Mg", 0.0, 0.0, 3.07], ["F", 1.4, -3.21, 0.0], ["F", -1.4, 3.21, 0.0], ["F", -3.22, 1.4, 0.0], ["F", 3.22, -1.4, 0.0], ["Mg", 2.32, -2.32, 1.52], ["Mg", -2.32, 2.32, -1.52], ["Mg", 2.32, -2.32, -1.53], ["Mg", -2.32, 2.32, 1.53]], "-1": [["F", 1.49, 1.49, -0.02], ["F", -1.5, -1.49, 0.02], ["F", 0.95, -0.98, 1.76], ["F", -0.95, 0.98, -1.76], ["F", 0.99, -0.96, -1.76], ["F", -0.99, 0.96, 1.76], ["Mg", 0.01, 0.0, -3.07], ["Mg", -0.01, 0.0, 3.07], ["F", 3.23, -1.41, 0.0], ["F", -3.23, 1.41, 0.0], ["F", 1.42, -3.23, -0.01], ["F", -1.42, 3.24, 0.01], ["Mg", 2.3, 2.31, 1.52], ["Mg", -2.3, -2.31, -1.52], ["Mg", 2.3, -2.31, 1.53], ["Mg", -2.3, 2.31, -1.53]]}}}, "notes": {"on all the methods": ["Charges from +3 to −2 were calculated, in a supercell of 78 atoms whose images lie 9.7 Å apart. There, at one mean-value k-point, away from Γ, VASP relaxed 69 defect structures with PBEsol, and then, with r²SCAN, the best at each charge that the defect held. A relaxation stops, often at its first step in the second functional, once it is predicted to gain under 4 meV more in the first or 8 meV in the second (16 after its first step), and that gain is counted. One that runs out of steps may have up to 50 meV left. The size correction (after Kumagai and Oba) uses a static permittivity of 4.6 to 5.4 by axis. Of the structures in PBEsol, 24 began from random distortions, at charges of +2, +1, 0 and −1, and one of these came to no usable end. Where PBEsol left other forms near the best there, the lowest few were relaxed in r²SCAN too. That stage found no clearly lower state that is counted.", "With r²SCAN, VASP also ran the states that are stable or nearly so in a larger supercell, of 192 atoms whose images lie 13.1 Å apart, but not every run there finished and came to rest. So they all keep the first cell's energies.", "An electron that might trap itself beside it wasn't sought.", "Only the nearest neighbours are listed, so longer bonds may be left out.", "Every value leaves out spin–orbit coupling, which in r²SCAN hardly changes the host's gap.", "The host was relaxed with its symmetry kept. On a coarser k-mesh that both codes took, VASP's gap with the supercell's PAW files differs from our DFT code's in HSE06 by −0.035 eV (−0.4%), and in DD-RSH-CAM by −0.087 eV (−0.6%). The conduction-band bottom is set by our DFT code's gap, so depths below it from VASP's cells would change by as much against VASP's own.", "DD-RSH-CAM's share of exact exchange comes from the electronic permittivity in r²SCAN, and wasn't made self-consistent. Fitted to the screening in the random-phase approximation on r²SCAN's bands, its inverse range is 1.53 Å⁻¹.", "The search can still miss a lower structure. In 91 settled defects of a random sample, twelve further random starting structures at each charge that they held lowered the least energy at some Fermi level by over 0.1 eV in 11, in r²SCAN's first supercell. The median of those falls was 0.4 eV (17% of the gap), and the largest 1.9 eV. Counting unstable charges too, 27 of 424 states fell by over 0.1 eV. This record's values include no such further random structures.", "To scale any error here, 0.1 eV is 1.1% of this crystal's gap in HSE06. The tests and other runs of ours that the methods' notes cite mostly used earlier builds of the programs."], "on r²SCAN": ["In r²SCAN the two codes differ on the level (+2/+1) by 0.21 eV, or 2% of the gap.", "Aligned by the mean electrostatic potential, HSE06's valence-band top lies 1.13 eV below r²SCAN's, and its conduction-band bottom 0.29 eV above r²SCAN's, whose gap is 8.05 eV with the supercell's settings. Unless it is said below, a deep level stays put while those edges move, so its depth changes by that edge's shift.", "At a charge of 0, with four unpaired electrons and 95% of the atoms' spin on one Fe, it has 6 F at 2.00 to 2.08 Å, where Mg had 6 F at 1.99 Å. At a charge of −1, with three unpaired electrons and 98% of the atoms' spin on one Fe, it has 6 F at 2.11 to 2.23 Å, where Mg had 6 F at 1.99 Å. At a charge of +1, with five unpaired electrons and 88% of the atoms' spin on one Fe, it has 6 F at 1.95 Å, where Mg had 6 F at 1.99 Å. At a charge of +2, with four unpaired electrons and 87% of the atoms' spin on one Fe, it has 6 F at 1.78 to 1.91 Å, where Mg had 6 F at 1.99 Å.", "At a charge of +1 the defect can capture an electron from the conduction-band bottom, which frees 5.03 eV. The atoms then move, by 1.6 amu^½ Å in mass-weighted distance, and give 1.65 eV to phonons, so the emission peaks at 3.38 eV. Of that relaxation, 0.66 eV is the correction for the cell's size, mostly for the ions' polarisation beyond it. The motion and its forces are only those within the cell. By the forces that set off that motion, the phonons' mean energy is 66 meV, and so the Huang–Rhys factor is 25. That makes the band 0.78 eV wide at half its height in the cold, and 0.84 eV at 300 K. The two states' parabolas cross 1.7 eV up, which is the classical barrier to capture without light. Any error in HSE06's gap passes into these energies. Stiff modes rule the phonons' mean energy, so the Huang–Rhys factor is a lower bound. This isn't the light of a transition within Fe's own d or f shells, which wasn't calculated. In our tests of an earlier version of this method in GaN, emission peaks were 0.15 to 0.9 eV too low, or 4 to 26% of its gap.", "At a charge of +2, −1 and −2 at least one starting structure didn't settle, or moved atoms too far out for this cell, and is left out. Where Fe has a partly filled d or f shell, its levels are less sure, since r²SCAN misplaces such a shell. The spin isn't settled, since with two unpaired electrons the charge of +2 lies only about 0.13 eV higher than with four. That near the valence-band top, and at so high a charge, (+2/+1) may not lie in the gap at all, given the error of the correction for the cell's size. The search stops at a charge of +3, though the defect may have more electrons to lose. So a level may be missing, and the formation energy too high where the Fermi level is low. Runs beyond it were made, but some didn't settle or moved atoms too far out for this cell.", "With the Fermi level at the valence-band top, the formation energy is −2.75 eV at a charge of +3 and 20.00 eV at −2. By these runs those charges are never stable, and in a larger cell the defect may not keep them.", "F₂ is taken as no richer than at 1000 K and 1 bar, and all else is at 0 K. With the Fermi level less than 4.33 eV above the valence-band top, or less than 0.46 eV below the conduction-band bottom, its energy is below zero, so it would form until it had pushed the Fermi level back.", "The size correction reaches 1.6 eV, so the energy at a charge of +2 is less sure. The level (+2/+1) lies inside r²SCAN's own valence band, and would leave the gap if it moved with that edge to HSE06's. By this method, the last hole at a charge of +2 is bound hardly more deeply, if at all, than one that traps itself in the perfect crystal, which gains 1.42 eV with its self-interaction avoided. So it may belong or pass to the host, and that charge may not be stable. HSE06 often makes so wide a gap too narrow, by a few tenths of an eV or, in the widest, by over 2 eV, so levels may lie further from one edge or both than is given, and one just inside the true gap may be missed. The edges' error also passes into the formation energies of charged states, and of those with a shallow or localised carrier.", "The chemical potentials rest on energies at 0 K in r²SCAN, by our DFT code, of the elements, the host and any competing phases, each relaxed within its symmetry and searched for lower magnetic states in small cells. Those phases were picked from lists of known and predicted crystals by earlier calculations and learned potentials' estimates, so one may have been missed. Unmeasured cells that seem to be only the host with a little of the guest weren't counted.", "The formation energy depends only on the difference between the two chemical potentials, and other pairs may give the same."], "on HSE06": ["Our DFT code then relaxed the perfect cell and ten of the defect's structures in HSE06, on the same lattice. The perfect cell's atoms hardly moved. The valence-band top and the gap of 9.47 eV are HSE06's by our DFT code for the crystal's own cell, whose atoms were relaxed likewise, but on a k-mesh and with its symmetry kept. That hardly changed the gap.", "At each structure's end our DFT code searched for a lower electronic state, with the net spin free. The atoms were held in that search, so it can miss a state that is lower only once they have moved. For the states that count it found none more than 0.03 eV lower.", "At a charge of +3 the defect was also relaxed from the structure and spin that it has in DD-RSH-CAM, which gave no clearly lower state that it holds tightly.", "As the Fermi level rises through the gap, the defect's charge goes from +1 to 0, then −1. (+1/0) lies 4.28 eV above the valence-band top and 5.18 eV below the conduction-band bottom. (0/−1) lies 9.14 eV above the valence-band top and 0.33 eV below the conduction-band bottom.", "Counting from the valence-band top, the study from r²SCAN's energies, in the same gap, has (+2/+1) at 0.00 eV; (+1/0) at 4.43 eV; (0/−1) at 8.90 eV.", "At a charge of 0, with four unpaired electrons and 93% of the atoms' spin on one Fe, it has 6 F at 2.01 to 2.09 Å, where Mg had 6 F at 1.99 Å. At a charge of +1, with five unpaired electrons and 87% of the atoms' spin on one Fe, it has 6 F at 1.93 Å, where Mg had 6 F at 1.99 Å. At a charge of −1, with three unpaired electrons and 95% of the atoms' spin on one Fe, it has 6 F at 2.11 to 2.23 Å, where Mg had 6 F at 1.99 Å.", "In HSE06 some of the charge is in a band at a charge of +3 and −2, so those are left out.", "The defect's own relaxation in HSE06 gained 0.06 eV at +2, 0.00 eV at +1, 0.00 eV at 0 and 0.01 eV at −1.", "At a charge of +1 the defect can capture an electron from the conduction-band bottom, which frees 5.18 eV. The atoms then move, by 1.8 amu^½ Å in mass-weighted distance, and give 1.78 eV to phonons, so the emission peaks at 3.41 eV. Of that relaxation, 0.67 eV is the correction for the cell's size, mostly for the ions' polarisation beyond it. The motion and its forces are only those within the cell. By the forces that set off that motion, the phonons' mean energy is 67 meV, and so the Huang–Rhys factor is 27. That makes the band 0.81 eV wide at half its height in the cold, and 0.88 eV at 300 K. The two states' parabolas cross 1.6 eV up, which is the classical barrier to capture without light. Any error in HSE06's gap passes into these energies. Stiff modes rule the phonons' mean energy, so the Huang–Rhys factor is a lower bound. This isn't the light of a transition within Fe's own d or f shells, which wasn't calculated. This hybrid's light, as it's calculated here, wasn't checked against measurement.", "At a charge of +2, −1 and −2 at least one starting structure didn't settle, or moved atoms too far out for this cell, and is left out. Where Fe has a partly filled d or f shell, its levels are less sure, since its starting structures and spins come from semilocal functionals, and a hybrid too can misplace such a shell.", "HSE06 often makes so wide a gap too narrow, by a few tenths of an eV or, in the widest, by over 2 eV, so levels may lie further from one edge or both than is given, and one just inside the true gap may be missed.", "The search was cut short on the side of more positive charges, so one that isn't counted may be stable near the valence band."], "on DD-RSH-CAM": ["Our DFT code then relaxed the perfect cell and nine of the defect's structures in DD-RSH-CAM, on the same lattice. The perfect cell's atoms moved by up to 0.01 Å, which gained 0.03 eV, and the defect's structures were given the same moves beforehand. The valence-band top and the gap of 14.21 eV are DD-RSH-CAM's by our DFT code for the crystal's own cell, whose atoms were relaxed likewise, but on a k-mesh and with its symmetry kept. That widened the gap by 0.01 eV. DD-RSH-CAM's share of exact exchange falls from 100% at short range to 51% at long range, which is the inverse of the crystal's electronic permittivity, and is half way between at 0.3 Å.", "At a charge of +3 the last holes include some on the host's atoms, up to 6.8 Å from the guest. Their level of 1.91 eV is hardly deeper, if at all, than that of a hole in the perfect crystal, which we estimate at 3.00 eV. So that charge isn't counted. Whether a charge more positive than +1 is stable isn't known.", "At each structure's end our DFT code searched for a lower electronic state, with the net spin free. The atoms were held in that search, so it can miss a state that is lower only once they have moved. At a charge of +3 the state that counts is that search's, with five unpaired electrons, and lies 0.98 eV below the state with three unpaired electrons from which the search began, which is part of its gain on relaxing.", "As the Fermi level rises through the gap, the defect's charge seems to go from +3 to +1, then 0, then −1. (+3/+1) isn't settled, and came out 1.91 eV above the valence-band top and 12.31 eV below the conduction-band bottom. It takes more than one electron at once (negative U), and there the charge +2 lies 1.17 eV higher. (+1/0) lies 7.99 eV above the valence-band top and 6.22 eV below the conduction-band bottom. (0/−1) lies 13.44 eV above the valence-band top and 0.78 eV below the conduction-band bottom.", "Counting from the valence-band top, the study from r²SCAN's energies, in HSE06's gap of 9.5 eV, has (+2/+1) at 0.00 eV; (+1/0) at 4.43 eV; (0/−1) at 8.90 eV. That puts (+2/+1) 9.46 eV, (+1/0) 5.03 eV and (0/−1) 0.57 eV below HSE06's conduction-band bottom.", "At a charge of 0, with four unpaired electrons and 94% of the atoms' spin on one Fe, it has 6 F at 2.03 to 2.09 Å, where Mg had 6 F at 1.99 Å. At a charge of +1, with five unpaired electrons and 91% of the atoms' spin on one Fe, it has 6 F at 1.93 Å, where Mg had 6 F at 1.99 Å. At a charge of −1, with three unpaired electrons and 96% of the atoms' spin on one Fe, it has 6 F at 2.15 to 2.25 Å, where Mg had 6 F at 1.99 Å. At a charge of +3, with five unpaired electrons and 73% of the atoms' spin on one Fe, it has 6 F at 1.72 to 1.86 Å, where Mg had 6 F at 1.99 Å.", "In DD-RSH-CAM some of the charge is in a band at a charge of −2, so that state is left out.", "The defect's own relaxation in DD-RSH-CAM gained 3.00 eV at +3, 0.21 eV at +2, 0.02 eV at +1, 0.01 eV at 0 and 0.04 eV at −1.", "At a charge of 0 the defect can capture a hole from the valence-band top, which frees 7.99 eV. The atoms then move, by 1.9 amu^½ Å in mass-weighted distance, and give 2.04 eV to phonons, so the emission peaks at 5.95 eV. Of that relaxation, 0.71 eV is the correction for the cell's size, mostly for the ions' polarisation beyond it. The motion and its forces are only those within the cell. By the forces that set off that motion, the phonons' mean energy is 61 meV, and so the Huang–Rhys factor is 33. That makes the band 0.83 eV wide at half its height in the cold, and 0.91 eV at 300 K. The two states' parabolas cross 4.4 eV up, which is the classical barrier to capture without light. Any error in DD-RSH-CAM's gap passes into these energies. Stiff modes rule the phonons' mean energy, so the Huang–Rhys factor is a lower bound. This isn't the light of a transition within Fe's own d or f shells, which wasn't calculated. This hybrid's light, as it's calculated here, wasn't checked against measurement.", "At a charge of +2, −1 and −2 at least one starting structure didn't settle, or moved atoms too far out for this cell, and is left out. Where Fe has a partly filled d or f shell, its levels are less sure, since its starting structures and spins come from semilocal functionals, and a hybrid too can misplace such a shell. The search stops at a charge of +3, though the defect may have more electrons to lose. So a level may be missing where the Fermi level is low. Runs beyond it were made, but some didn't settle or moved atoms too far out for this cell.", "In our tests on seven alkali halides, DD-RSH-CAM's gap was within 0.45 eV of the measured one in five, and 0.8 and 1.3 eV too wide in the two fluorides. So this gap may be too wide, and levels may lie nearer one edge or both than is given.", "The search can miss holes that are trapped on separate anions, and the hybrid was given a further start for them only where its notes say so, on one choice of atoms. So a state with several holes may lie lower than any here, by some tenths of an eV or more, which would move or add levels on the valence band's side."]}, "run_times": ["HSE06 single point, with a search for lower states, in our DFT code, 2 runs (78 atoms): 225 to 823 s each on 8 vCPUs (AMD EPYC).", "HSE06 relaxation, with a search for lower states, in our DFT code, 11 runs (78 atoms): 119 to 5,159 s each on 8 vCPUs (AMD EPYC, Intel Xeon).", "HSE06 band edges of the host in our DFT code (6 atoms): 5 s on 16 vCPUs (AMD EPYC).", "HSE06 relaxation of the host's own cell in our DFT code (6 atoms): 10 s on 8 vCPUs (AMD EPYC).", "HSE06 band edges of the host in our DFT code (6 atoms): 11 s on 8 vCPUs (AMD EPYC).", "DD-RSH-CAM single point, with a search for lower states, in our DFT code, 2 runs (78 atoms): 546 to 904 s each on 8 vCPUs (AMD EPYC, Intel Xeon).", "DD-RSH-CAM relaxation, with a search for lower states, in our DFT code, 11 runs (78 atoms): 270 to 9,051 s each on 8 vCPUs (AMD EPYC, Intel Xeon).", "DD-RSH-CAM band edges of the host in our DFT code (6 atoms): 10 s on 16 vCPUs (AMD EPYC).", "DD-RSH-CAM relaxation of the host's own cell in our DFT code (6 atoms): 80 s on 8 vCPUs (Intel Xeon).", "DD-RSH-CAM band edges of the host in our DFT code (6 atoms): 14 s on 8 vCPUs (AMD EPYC).", "HSE06 single point of a reference in our DFT code, 2 runs (1 to 2 atoms): 24 to 72 s each on 8 vCPUs (AMD EPYC).", "r²SCAN single point, with a search for lower states, in our DFT code, 5 runs (78 atoms): 30 to 259 s each on 8 vCPUs (AMD EPYC, Intel Xeon).", "r²SCAN single point of a reference in our DFT code, 2 runs (1 to 2 atoms): 4 s each on 8 vCPUs (AMD EPYC)."]}